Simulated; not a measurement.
{"formula": "Ba2LaB18", "space_group": "P4/mmm", "property": "optical response and colour of a metal", "method": {"name": "r²SCAN", "program": "dft", "known_error": "In our tests on 21 metals, its reflectance near 633 nm missed the measured one by 4 percentage points in the median, but by 19 to 28 in copper, TiN and AuAl₂, and in an earlier test by 38 in VN."}, "notes": ["The spectrum is that of independent particles, without local fields or spin–orbit coupling. The free electrons' damping isn't calculated, but taken as 0.1 eV. The transitions between bands are smeared by 0.1 eV, and their lifetimes, which would smooth peaks and dips, are left out.", "A reflectance is a flat surface's at normal incidence, and the colour is that of its mirror reflection in daylight. They and ε are means over polarisations. The film is free-standing and has that mean ε, and the sunlight is AM1.5G. The sphere is far smaller than the wavelength, and a value for a range is a mean over photon energy.", "r²SCAN misplaces the f levels of La, so the transitions from or to them are unreliable.", "The lowest plasmon is taken as the first energy at which ε₁ rises through zero with an ε₂ under 2, or under 5 if that zero is sharp. The strongest peak of energy loss can lie far higher."], "values": {"unscreened_plasma_energy_of_free_electrons_eV": 3.24, "least_unscreened_plasma_energy_over_polarisations_eV": 2.2, "polarisation_of_plasmon_and_onset": "across c", "lowest_plasmon_eV": 1.21, "interband_onset_eV": null, "width_of_clear_window_above_plasmon_eV": 0.81, "reflectance_percent": {"450 nm": 29, "550 nm": 28, "633 nm": 23, "650 nm": 21}, "permittivity_at_633_nm": {"ε1": 7.8, "ε2": 1.1}, "interband_ε2": {"0.5 eV": 6.9, "0.75 eV": 11, "1 eV": 3.2, "1.25 eV": 1.2, "1.5 eV": 0.66, "2 eV": 1.1, "3 eV": 5.5, "5 eV": 7.4}, "colour_CIELAB": {"L*": 59, "a*": -5, "b*": -3, "C*": 6}, "sunlight_absorbed_by_an_opaque_piece_percent": 66, "daylight_through_a_10_nm_film_percent": 64, "width_of_hyperbolic_range_eV": 0.12, "absorption_of_a_small_sphere_in_water_um2_per_um3": {"400 to 700 nm": 6.2, "700 to 1350 nm": 14}, "mean_interband_ε2_from_800_to_2500_nm": 5.5}, "structure": {"cell": {"a": 4.223, "c": 12.684}, "sites": [["Ba", "2g", 0, 0, 0.3332], ["La", "1a", 0, 0, 0], ["B", "2h", 0.5, 0.5, 0.0658], ["B", "2h", 0.5, 0.5, 0.2631], ["B", "2h", 0.5, 0.5, 0.4011], ["B", "4o", 0.2043, 0.5, 0.5], ["B", "8t", 0.2028, 0.5, 0.1634]], "relaxed_in": "r²SCAN", "starting_structure": "a guess, made by putting other elements into another crystal's structure, and relaxing or resizing it with learned potentials"}, "ground_state": {"method": "r²SCAN", "program": "dft", "energy_above_hull_meV_per_atom": 0, "magnetic_order": "none"}, "notes_on_the_results": {"notes": ["The free electrons' plasma energy is 3.24 eV (3.7 across c and 2.2 along c). The plasmon is given for light polarised across c, where the crystal conducts best. With the transitions between bands, the lowest plasmon lies at 1.21 eV, where that polarisation's ε₁ rises through zero and ε₂, with the free electrons' part, is 0.83. By axis, the lowest plasmons are: 1.21 eV across c and none under 8 eV (a zero at 0.37 eV is too damped) along c.", "Up to 8 eV, the mean ε₂ of the transitions between bands has local peaks of 16 at 0.6 eV, 10 at 4.2 eV and 8.3 at 6.8 eV. For light polarised across c, the ε₂ of the transitions between bands is already over 1 at 0.3 eV, the lowest energy that is looked at, so no onset is given. But it falls under 1 higher up. Counting only energies below 5 eV, it stays there longest from 0.37 eV, and that stretch ends at 2.03 eV. It stays under 1 from the plasmon up to 2.03 eV, which is a clear window of 0.81 eV.", "Between 0.5 and 5 eV, a small sphere of it in water absorbs with its most prominent peak at 1.05 eV, where its cross-section for each volume is 64 μm² per μm³ and ε is −3.4 + 1.2i for the polarisation that absorbs most. The sphere's plasmon needs ε₁ near −3.5 and a small ε₂.", "From 0.40 eV to 0.52 eV the crystal is hyperbolic: ε₁ is negative for one polarisation and positive for another, and in both larger in size than ε₂. The loss matters least at 0.44 eV, where ε is −61 + 15i across c and 20 + 10i along c. Its lower end is set by the positive ε₁, and just beyond it ε is 6.2 + 8.9i along c. Its upper end is set by the positive ε₁, and just beyond it ε is 32 + 33i along c."]}, "run_times": {"this_property": ["r²SCAN single point with independent-particle optics (21 atoms, 256 k-points, 128-point k-mesh for the optics, 141 bands, k·p interpolation between the k-points): 1.7 min on 4 vCPUs (AMD EPYC)."]}}